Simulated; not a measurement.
{"series": "Responses to fields and strains: Wurtzites with 6 Mg on cation sites and 2 anion vacancies, in a cell of 48 formula units, stress-free", "what_changes": "the host", "about": "These values are gathered from the members' own records, and the series may have further members that aren't given here. A pair of members is compared in the methods that have both. The methods disagree on it if two put it in opposite orders, each by more than any stated margin, and it's otherwise too close to tell if one is within that margin. Signs are counted likewise. A percentage is null where the mean size is within the margin. Agreement between methods doesn't show that they're right.", "quantities": [{"quantity": "the wurtzite phase's static permittivity along c", "methods_and_checks": [{"for": ["AlN", "Al0.75Sc0.25N", "Al0.67Sc0.33N"], "about": "DFT, for one domain at 0 K, from structures that the learned potential PET-MAD proposed. Each functional has its own relaxations. Against measurements, the static permittivity of stress-free cells in r²SCAN+rVV10 had errors of −35 to +15% (9 values) in AlN and its alloys."}, {"for": ["GaN"], "about": "DFT, for one domain at 0 K, from structures that the learned potential PET-MAD proposed. Each functional has its own relaxations. Against measurements, the static permittivity of stress-free cells in r²SCAN+rVV10 had errors of +0 to +1% (2 values) in GaN."}], "members": [{"member": "AlN", "r²SCAN+rVV10": 9.73, "r²SCAN": 9.69, "PBEsol": 10.6, "LDA": 10.28, "HSE06": 9.47}, {"member": "GaN", "note": "Its own record lists a doubt. In PBEsol and LDA the wurtzite phase's gap is under 0.6 eV, where a functional's error in the gap can weigh heavily on the responses.", "r²SCAN+rVV10": 11.1, "r²SCAN": 11.08, "PBEsol": 12.09, "LDA": 11.56, "HSE06": 10.49}, {"member": "Al0.75Sc0.25N", "r²SCAN+rVV10": 13.45, "r²SCAN": 13.34, "PBEsol": 14.54, "LDA": 14.34, "HSE06": 13.28}, {"member": "Al0.67Sc0.33N", "r²SCAN+rVV10": 14.88, "r²SCAN": 14.82, "PBEsol": 16.3, "LDA": 16.24, "HSE06": 14.58}], "agreement": {"margin": 0.05, "all methods": {"on_each_member's_sign": {"agree": 4, "disagree": 0}, "on_each_pair's_order": {"agree": 6, "disagree": 0}}, "r²SCAN against r²SCAN+rVV10": {"on_each_member's_sign": {"agree": 4, "disagree": 0}, "on_each_pair's_order": {"agree": 6, "disagree": 0}, "mean_difference": -0.0575, "mean_absolute_difference_as_percent_of_the_mean_size": 0.5, "mean_absolute_difference_in_changes_between_members_as_percent_of_their_mean_size": 1.6}, "PBEsol against r²SCAN+rVV10": {"on_each_member's_sign": {"agree": 4, "disagree": 0}, "on_each_pair's_order": {"agree": 6, "disagree": 0}, "mean_difference": 1.09, "mean_absolute_difference_as_percent_of_the_mean_size": 8.9, "mean_absolute_difference_in_changes_between_members_as_percent_of_their_mean_size": 9.8}, "LDA against r²SCAN+rVV10": {"on_each_member's_sign": {"agree": 4, "disagree": 0}, "on_each_pair's_order": {"agree": 6, "disagree": 0}, "mean_difference": 0.815, "mean_absolute_difference_as_percent_of_the_mean_size": 6.6, "mean_absolute_difference_in_changes_between_members_as_percent_of_their_mean_size": 17.1}, "HSE06 against r²SCAN+rVV10": {"on_each_member's_sign": {"agree": 4, "disagree": 0}, "on_each_pair's_order": {"agree": 6, "disagree": 0}, "mean_difference": -0.335, "mean_absolute_difference_as_percent_of_the_mean_size": 2.7, "mean_absolute_difference_in_changes_between_members_as_percent_of_their_mean_size": 7.6}}}, {"quantity": "the wurtzite phase's e33, in C/m²", "methods_and_checks": [{"for": ["AlN", "Al0.75Sc0.25N", "Al0.67Sc0.33N"], "about": "DFT, for one domain at 0 K, from structures that the learned potential PET-MAD proposed. Each functional has its own relaxations. Against measurements, the constants e of stress-free cells in r²SCAN+rVV10 had errors of −13 to +24% (14 values) in AlN and its alloys."}, {"for": ["GaN"], "about": "DFT, for one domain at 0 K, from structures that the learned potential PET-MAD proposed. Each functional has its own relaxations. This quantity wasn't checked against measurements in GaN."}], "members": [{"member": "AlN", "r²SCAN+rVV10": 1.72, "r²SCAN": 1.66, "PBEsol": 1.78, "LDA": 1.83, "HSE06": 1.68}, {"member": "GaN", "note": "Its own record lists a doubt. In PBEsol and LDA the wurtzite phase's gap is under 0.6 eV, where a functional's error in the gap can weigh heavily on the responses.", "r²SCAN+rVV10": 1.04, "r²SCAN": 0.98, "PBEsol": 0.99, "LDA": 1.05, "HSE06": 1.0}, {"member": "Al0.75Sc0.25N", "r²SCAN+rVV10": 2.53, "r²SCAN": 2.45, "PBEsol": 2.68, "LDA": 2.8, "HSE06": 2.54}, {"member": "Al0.67Sc0.33N", "r²SCAN+rVV10": 2.81, "r²SCAN": 2.69, "PBEsol": 3.08, "LDA": 3.3, "HSE06": 2.75}], "agreement": {"margin": 0.015, "all methods": {"on_each_member's_sign": {"agree": 4, "disagree": 0}, "on_each_pair's_order": {"agree": 6, "disagree": 0}}, "r²SCAN against r²SCAN+rVV10": {"on_each_member's_sign": {"agree": 4, "disagree": 0}, "on_each_pair's_order": {"agree": 6, "disagree": 0}, "mean_difference": -0.08, "mean_absolute_difference_as_percent_of_the_mean_size": 4.0, "mean_absolute_difference_in_changes_between_members_as_percent_of_their_mean_size": 3.3}, "PBEsol against r²SCAN+rVV10": {"on_each_member's_sign": {"agree": 4, "disagree": 0}, "on_each_pair's_order": {"agree": 6, "disagree": 0}, "mean_difference": 0.108, "mean_absolute_difference_as_percent_of_the_mean_size": 6.5, "mean_absolute_difference_in_changes_between_members_as_percent_of_their_mean_size": 17.2}, "LDA against r²SCAN+rVV10": {"on_each_member's_sign": {"agree": 4, "disagree": 0}, "on_each_pair's_order": {"agree": 6, "disagree": 0}, "mean_difference": 0.22, "mean_absolute_difference_as_percent_of_the_mean_size": 10.9, "mean_absolute_difference_in_changes_between_members_as_percent_of_their_mean_size": 26.1}, "HSE06 against r²SCAN+rVV10": {"on_each_member's_sign": {"agree": 4, "disagree": 0}, "on_each_pair's_order": {"agree": 6, "disagree": 0}, "mean_difference": -0.0325, "mean_absolute_difference_as_percent_of_the_mean_size": 1.9, "mean_absolute_difference_in_changes_between_members_as_percent_of_their_mean_size": 3.4}}}, {"quantity": "the wurtzite phase's d33 with its plane clamped, in pm/V", "methods_and_checks": [{"for": ["AlN", "Al0.75Sc0.25N", "Al0.67Sc0.33N"], "about": "DFT, for one domain at 0 K, from structures that the learned potential PET-MAD proposed. Each functional has its own relaxations. Against measurements, the constants d of stress-free cells in r²SCAN+rVV10 had errors of −22 to +28% (9 values) in AlN and its alloys."}, {"for": ["GaN"], "about": "DFT, for one domain at 0 K, from structures that the learned potential PET-MAD proposed. Each functional has its own relaxations. This quantity wasn't checked against measurements in GaN."}], "members": [{"member": "AlN", "r²SCAN+rVV10": 5.78, "r²SCAN": 5.56, "PBEsol": 6.5, "LDA": 6.42, "HSE06": 5.65}, {"member": "GaN", "note": "Its own record lists a doubt. In PBEsol and LDA the wurtzite phase's gap is under 0.6 eV, where a functional's error in the gap can weigh heavily on the responses.", "r²SCAN+rVV10": 3.25, "r²SCAN": 3.07, "PBEsol": 3.29, "LDA": 3.25, "HSE06": 3.11}, {"member": "Al0.75Sc0.25N", "r²SCAN+rVV10": 13.8, "r²SCAN": 13.18, "PBEsol": 16.62, "LDA": 16.97, "HSE06": 13.92}, {"member": "Al0.67Sc0.33N", "r²SCAN+rVV10": 18.17, "r²SCAN": 16.97, "PBEsol": 23.85, "LDA": 25.79, "HSE06": 17.68}], "agreement": {"margin": 0.05, "all methods": {"on_each_member's_sign": {"agree": 4, "disagree": 0}, "on_each_pair's_order": {"agree": 6, "disagree": 0}}, "r²SCAN against r²SCAN+rVV10": {"on_each_member's_sign": {"agree": 4, "disagree": 0}, "on_each_pair's_order": {"agree": 6, "disagree": 0}, "mean_difference": -0.555, "mean_absolute_difference_as_percent_of_the_mean_size": 5.4, "mean_absolute_difference_in_changes_between_members_as_percent_of_their_mean_size": 6.6}, "PBEsol against r²SCAN+rVV10": {"on_each_member's_sign": {"agree": 4, "disagree": 0}, "on_each_pair's_order": {"agree": 6, "disagree": 0}, "mean_difference": 2.31, "mean_absolute_difference_as_percent_of_the_mean_size": 22.6, "mean_absolute_difference_in_changes_between_members_as_percent_of_their_mean_size": 36.0}, "LDA against r²SCAN+rVV10": {"on_each_member's_sign": {"agree": 4, "disagree": 0}, "on_each_pair's_order": {"agree": 6, "disagree": 0}, "mean_difference": 2.86, "mean_absolute_difference_as_percent_of_the_mean_size": 27.9, "mean_absolute_difference_in_changes_between_members_as_percent_of_their_mean_size": 48.1}, "HSE06 against r²SCAN+rVV10": {"on_each_member's_sign": {"agree": 4, "disagree": 0}, "on_each_pair's_order": {"agree": 6, "disagree": 0}, "mean_difference": -0.16, "mean_absolute_difference_as_percent_of_the_mean_size": 2.1, "mean_absolute_difference_in_changes_between_members_as_percent_of_their_mean_size": 3.5}}}, {"quantity": "the wurtzite phase's thickness coupling kt², in %", "methods_and_checks": [{"for": ["AlN", "Al0.75Sc0.25N", "Al0.67Sc0.33N"], "about": "DFT, for one domain at 0 K, from structures that the learned potential PET-MAD proposed. Each functional has its own relaxations. Against measurements, the coupling of stress-free cells in r²SCAN+rVV10 had errors of −4 to +94% (7 values) in AlN and its alloys."}, {"for": ["GaN"], "about": "DFT, for one domain at 0 K, from structures that the learned potential PET-MAD proposed. Each functional has its own relaxations. This quantity wasn't checked against measurements in GaN."}], "members": [{"member": "AlN", "r²SCAN+rVV10": 10.3, "r²SCAN": 9.7, "PBEsol": 11.0, "LDA": 11.4, "HSE06": 10.2}, {"member": "GaN", "note": "Its own record lists a doubt. In PBEsol and LDA the wurtzite phase's gap is under 0.6 eV, where a functional's error in the gap can weigh heavily on the responses.", "r²SCAN+rVV10": 3.3, "r²SCAN": 3.0, "PBEsol": 3.0, "LDA": 3.2, "HSE06": 3.2}, {"member": "Al0.75Sc0.25N", "r²SCAN+rVV10": 22.7, "r²SCAN": 21.5, "PBEsol": 25.7, "LDA": 27.2, "HSE06": 23.1}, {"member": "Al0.67Sc0.33N", "r²SCAN+rVV10": 27.9, "r²SCAN": 25.8, "PBEsol": 33.7, "LDA": 37.1, "HSE06": 27.4}], "agreement": {"margin": 0.15, "all methods": {"on_each_member's_sign": {"agree": 4, "disagree": 0}, "on_each_pair's_order": {"agree": 6, "disagree": 0}}, "r²SCAN against r²SCAN+rVV10": {"on_each_member's_sign": {"agree": 4, "disagree": 0}, "on_each_pair's_order": {"agree": 6, "disagree": 0}, "mean_difference": -1.05, "mean_absolute_difference_as_percent_of_the_mean_size": 6.5, "mean_absolute_difference_in_changes_between_members_as_percent_of_their_mean_size": 7.0}, "PBEsol against r²SCAN+rVV10": {"on_each_member's_sign": {"agree": 4, "disagree": 0}, "on_each_pair's_order": {"agree": 6, "disagree": 0}, "mean_difference": 2.3, "mean_absolute_difference_as_percent_of_the_mean_size": 15.3, "mean_absolute_difference_in_changes_between_members_as_percent_of_their_mean_size": 23.9}, "LDA against r²SCAN+rVV10": {"on_each_member's_sign": {"agree": 4, "disagree": 0}, "on_each_pair's_order": {"agree": 6, "disagree": 0}, "mean_difference": 3.68, "mean_absolute_difference_as_percent_of_the_mean_size": 23.2, "mean_absolute_difference_in_changes_between_members_as_percent_of_their_mean_size": 36.3}, "HSE06 against r²SCAN+rVV10": {"on_each_member's_sign": {"agree": 4, "disagree": 0}, "on_each_pair's_order": {"agree": 6, "disagree": 0}, "mean_difference": -0.075, "mean_absolute_difference_as_percent_of_the_mean_size": 1.7, "mean_absolute_difference_in_changes_between_members_as_percent_of_their_mean_size": 3.1}}}, {"quantity": "the wurtzite phase's C33, in GPa", "methods_and_checks": [{"for": ["AlN", "Al0.75Sc0.25N", "Al0.67Sc0.33N"], "about": "DFT, for one domain at 0 K, from structures that the learned potential PET-MAD proposed. Each functional has its own relaxations. Against measurements, the stiffness of stress-free cells in r²SCAN+rVV10 had errors of −16 to +14% (19 values) in AlN and its alloys."}, {"for": ["GaN"], "about": "DFT, for one domain at 0 K, from structures that the learned potential PET-MAD proposed. Each functional has its own relaxations. Against measurements, the stiffness of stress-free cells in r²SCAN+rVV10 had errors of −2 to +5% (5 values) in GaN."}], "members": [{"member": "AlN", "r²SCAN+rVV10": 297.0, "r²SCAN": 299.0, "PBEsol": 273.0, "LDA": 286.0, "HSE06": 298.0}, {"member": "GaN", "note": "Its own record lists a doubt. In PBEsol and LDA the wurtzite phase's gap is under 0.6 eV, where a functional's error in the gap can weigh heavily on the responses.", "r²SCAN+rVV10": 320.0, "r²SCAN": 318.0, "PBEsol": 303.0, "LDA": 324.0, "HSE06": 321.0}, {"member": "Al0.75Sc0.25N", "r²SCAN+rVV10": 183.0, "r²SCAN": 186.0, "PBEsol": 161.0, "LDA": 165.0, "HSE06": 182.0}, {"member": "Al0.67Sc0.33N", "r²SCAN+rVV10": 155.0, "r²SCAN": 158.0, "PBEsol": 129.0, "LDA": 128.0, "HSE06": 156.0}], "agreement": {"margin": 1.5, "all methods": {"on_each_member's_sign": {"agree": 4, "disagree": 0}, "on_each_pair's_order": {"agree": 6, "disagree": 0}}, "r²SCAN against r²SCAN+rVV10": {"on_each_member's_sign": {"agree": 4, "disagree": 0}, "on_each_pair's_order": {"agree": 6, "disagree": 0}, "mean_difference": 1.5, "mean_absolute_difference_as_percent_of_the_mean_size": 1.0, "mean_absolute_difference_in_changes_between_members_as_percent_of_their_mean_size": 2.6}, "PBEsol against r²SCAN+rVV10": {"on_each_member's_sign": {"agree": 4, "disagree": 0}, "on_each_pair's_order": {"agree": 6, "disagree": 0}, "mean_difference": -22.2, "mean_absolute_difference_as_percent_of_the_mean_size": 9.3, "mean_absolute_difference_in_changes_between_members_as_percent_of_their_mean_size": 4.8}, "LDA against r²SCAN+rVV10": {"on_each_member's_sign": {"agree": 4, "disagree": 0}, "on_each_pair's_order": {"agree": 6, "disagree": 0}, "mean_difference": -13.0, "mean_absolute_difference_as_percent_of_the_mean_size": 6.3, "mean_absolute_difference_in_changes_between_members_as_percent_of_their_mean_size": 16.4}, "HSE06 against r²SCAN+rVV10": {"on_each_member's_sign": {"agree": 4, "disagree": 0}, "on_each_pair's_order": {"agree": 6, "disagree": 0}, "mean_difference": 0.5, "mean_absolute_difference_as_percent_of_the_mean_size": 0.4, "mean_absolute_difference_in_changes_between_members_as_percent_of_their_mean_size": 1.0}}}]}